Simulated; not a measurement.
{"formula": "SrZrO3", "space_group": "Pnma", "property": "barrier to an ion's migration", "of": {"ion": "Sr", "charge": 2, "mechanism": "vacancy", "path": "the easiest"}, "method": {"name": "r²SCAN in a supercell, on paths from nudged elastic bands in the learned potential PET-MAD", "program": "The DFT code, with UPET 0.3.1 and ASE 3.30 for the paths", "known_error": "For doubly charged ions in crystals without moments we have compared only four barriers with measurements, which plain r²SCAN missed by 0.1 to 0.3 eV, three of them too low; the highest of those barriers is about 2.7 eV."}, "notes": ["The barrier is the least energy, above the lowest form of one isolated vacancy, at which the hops that were found join into an endless path. The energy to make the vacancy, its binding to other defects, and zero-point motion are left out.", "The supercell has 80 atoms and repeats every 11.6 Å, with the crystal's lattice held. The vacancy is made by removing Sr²⁺, against a uniform background charge, so no polaron goes with it.", "The potential's own values and the size corrections come from structures that the learned potential PET-MAD relaxed and DFT didn't. The potential was trained on r²SCAN, and has no notion of charge.", "Each energy has its own size correction, for the strain between the defect and its periodic copies, which the potential finds in a cell of 320 atoms. By a sum over point charges, the charge's interaction with its copies makes the barrier too high by about 0.8 eV divided by the static permittivity, which wasn't calculated.", "The limiting hop is that of DFT's path, and needn't be the one that sets the potential's own barrier.", "Fixed settings of the search for hops, unless a run says otherwise: BFGS relaxes the defect's forms to 0.015 eV/Å or for 150 steps, whichever comes first. A band starts with 5 to 9 images between its ends, and has springs of 1 eV/Å² and the improved tangent. FIRE moves it to 0.3 eV/Å or for 25 steps, and then, with its top image climbing and looser limits for the others, to 0.04 eV/Å or for 80 steps. A band that passes a resting place is split there. A top image that hasn't settled is then moved on its own, by BFGS. A hop is given up if its ends relax to other places, if over 0.12 eV/Å is left on its top image, or if an atom jumps over 2.2 Å between images. In a larger cell BFGS relaxes each form and saddle to 0.01 eV/Å or for 110 steps, with a saddle kept from moving along its band. Any band still running 120 minutes into the search is stopped, and so is any relaxation at 180 minutes.", "Fixed settings of DFT's correction of a hop: it takes up to 10 quasi-Newton steps, which start from the potential's force constants and move no atom over 0.2 Å. They end once the next is predicted to change the energy by under 0.02 eV, or 0.06 after the last that is allowed, and that change is added. A saddle whose first forces reach 0.15 eV/Å (rms) is also tested by a step off it, if any step is left.", "The remaining notes are on the crystal's structure and ground state.", "The gap in r²SCAN is typically 20 to 30% too narrow, by our tests."], "caution": "Some of these results are doubtful; see the notes after them.", "values": {"barrier_eV": 3.31, "path_crosses_the_crystal": "along b", "hops_calculated_in_DFT": [{"between": "two Sr sites", "length_Å": 4.12, "saddle_above_the_lowest_form_eV": 3.31}, {"between": "two Sr sites", "length_Å": 4.17, "direction": "along ⟨101⟩", "saddle_above_the_lowest_form_eV": 3.39}, {"between": "two Sr sites", "length_Å": 4.06, "direction": "along ⟨101⟩", "saddle_above_the_lowest_form_eV": 3.47}], "neighbours_of_the_moving_ion": {"at_the_limiting_saddle": "4 O at 2.29 to 2.37 Å and 4 Zr at 3.05 to 3.09 Å", "nearest_other_atom_there": "O at 3.20 Å", "nearest_O_there_had_they_not_moved": "1.79 to 2.37 Å", "nearest_O_when_it_is_on_its_lattice_site": "8 at 2.52 to 2.90 Å"}, "size_correction_in_the_barrier_eV": -0.18, "by_the_learned_potential_alone": {"barrier_eV": 3.37, "energies_along_the_limiting_hop_without_size_correction_eV": [0.0, 0.37, 1.33, 2.7, 3.58, 2.76, 1.37, 0.38, 0.0], "limiting_hop_bows_by_Å": 0.1}}, "structure": {"cell": {"a": 5.84, "b": 8.209, "c": 5.793}, "sites": [["Sr", "4c", 0.0306, 0.25, 0.4933], ["Zr", "4a", 0, 0, 0], ["O", "4c", 0.4812, 0.25, 0.5745], ["O", "8d", 0.2145, 0.5393, 0.7143]], "relaxed_in": "r²SCAN", "starting_structure": "a measured one from the Crystallography Open Database"}, "ground_state": {"method": "r²SCAN", "program": "dft", "energy_above_hull_meV_per_atom": 0, "magnetic_order": "none"}, "notes_on_the_results": {"notes": ["For the lowest vacancy and the other saddles, DFT's energy is that of a structure which the potential relaxed and DFT didn't, since DFT's forces on it were already small.", "On the potential's vacancy and saddle, r²SCAN found forces of 0.04 eV/Å (rms). Relaxing the saddle in r²SCAN moved atoms by up to 0.06 Å. That took 1 step for the saddle.", "Joining hops into one network in all three directions takes 3.39 eV, by a calculation that rests partly on structures which only the potential relaxed.", "The potential's own barrier is rough, as any over 3 eV is, since a potential learns few cells that are so squeezed.", "In the supercell the potential has 3.54 eV for the saddle that limits its own easiest path, and on the same structures, with no atom moved, a second potential, PET-OMat, has 3.48 eV.", "The search follows a limited number of forms and hops, and can miss a lower path. Of 6 candidate hops, 3 were followed to a saddle."]}, "run_times": {"this_property": ["The learned potential PET-MAD, relaxations and nudged elastic bands for a vacancy's hops (79 atoms, at least 3 paths, minima and saddles relaxed again with 319 atoms): 2.7 min on 16 vCPUs (Intel Xeon).", "The learned potential PET-MAD, finite-difference Hessian to precondition DFT's steps, 4 runs (79 atoms): 59 to 84 s each on 4 vCPUs (Intel Xeon), summing to 4.5 min.", "r²SCAN single point, 5 runs (79 atoms, 1 k-point, charged cell): 32 to 43 s each on 4 vCPUs (AMD EPYC), summing to 3.1 min.", "Together these used 74 vCPU-minutes."]}}